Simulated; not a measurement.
{"formula": "Tl4Dy3YS8", "space_group": "R-3m", "property": "relaxed structure and formation energy", "method": {"name": "r²SCAN+rVV10", "program": "our DFT code"}, "notes": ["A learned potential took the relaxation's first steps, and DFT finished it. No distortion of lower symmetry was looked for, except any that an order of spins or orbitals brings, so the crystal may be unstable against one.", "The values with spin–orbit coupling rest on a further run, with no atom moved. All the others leave it out. In our tests on six compounds, our DFT code and VASP differed by 0.01 eV per atom on average in the coupling's effect on the formation energy.", "The hull is built from a list of measured and predicted phases of these elements, in the same method. Most of those were relaxed by a learned potential and then loosely by DFT, which in a few left the potential's cell as it was.", "A label such as Tl1 counts that element's sites, in the structure's order.", "Our list of phases has no other structure of this formula, so none was compared.", "Dy is calculated as trivalent, with its 4f electrons held in the core, so their moment and levels are left out. Its PAW file is pslibrary's, regenerated with an added f projector that was set by agreement with VASP.", "Holding 4f in the core leaves false steps in formation energy from one lanthanide to the next. The energy above the hull mostly cancels these steps. A frozen 4f shell overstates the lanthanides' contraction. In our r²SCAN tests against measured cells, insulators' volumes were typically 2% too large with Pr or Nd and 1 to 2% too small with Dy to Tm, against 0.5% too large with Y, La or Lu.", "The gap in r²SCAN+rVV10 is typically 20 to 30% too narrow, by our tests.", "With spin–orbit coupling a gap in r²SCAN+rVV10 is usually too narrow, so it needn't be nearer the real one than the gap without.", "Its values with spin–orbit coupling are our DFT code's without it, plus the changes that VASP finds in r²SCAN, since our DFT code can't add it with our PAW files that hold 4f electrons in the core."], "caution": "Some of these results are doubtful; see the notes after them.", "values": {"formation_energy_eV_per_atom": -1.738, "energy_above_hull_meV_per_atom": 0, "band_gap_eV": 1.72, "density_g_per_cm3": 6.68, "volume_Å3_per_atom": 25.66, "magnetic_order_without_4f_moments": "none", "formation_energy_with_spin_orbit_eV_per_atom": -1.703, "band_gap_with_spin_orbit_eV": 1.59, "dimensions_of_bonding": 3, "is_polar": false, "nearest_neighbours_Å": {"Dy–S": 2.74, "Y–S": 2.75, "Tl–S": 3.21}, "neighbours": {"Tl1": "6 S at 3.21 Å [TlS₆ octahedron, angles 77 to 103°]", "Tl2": "6 S at 3.21 Å [TlS₆ octahedron, angles 77 to 103°]", "Dy": "6 S at 2.74 Å [DyS₆ octahedron, angles 87 to 93°]", "Y": "6 S at 2.75 Å [YS₆ octahedron, angles 87 to 93°]", "S1": "3 Dy at 2.74 Å and 3 Tl at 3.21 Å", "S2": "2 Dy at 2.74 Å, 1 Y at 2.75 Å and 3 Tl at 3.21 Å"}, "shortest_distances_of_other_pairs_Å": {"Tl–Tl": 3.99, "Dy–Dy": 3.99, "Dy–Y": 3.99}, "lowest_mixture_of_other_formulas": [{"formula": "TlDyS2", "space_group": "R-3m", "share_of_atoms": 0.75, "formation_energy_eV_per_atom": -1.739, "structure_is_from": "the Materials Project"}, {"formula": "TlYS2", "space_group": "R-3m", "share_of_atoms": 0.25, "formation_energy_eV_per_atom": -1.736, "structure_is_from": "the Materials Project"}], "energy_above_that_mixture_meV_per_atom": 0}, "structure": {"cell": {"a": 7.973, "c": 22.374}, "sites": [["Tl", "3a", 0, 0, 0], ["Tl", "9e", 0.5, 0, 0], ["Dy", "9d", 0.5, 0, 0.5], ["Y", "3b", 0, 0, 0.5], ["S", "6c", 0, 0, 0.2333], ["S", "18h", 0.1664, 0.8336, 0.1]], "relaxed_in": "r²SCAN+rVV10", "before_relaxation": {"source": "a calculated one from the Alexandria database", "space_group": "R-3m", "cell": {"a": 8.065, "c": 22.559}, "sites": [["Tl", "3a", 0, 0, 0], ["Tl", "9e", 0.5, 0, 0], ["Dy", "9d", 0.5, 0, 0.5], ["Y", "3b", 0, 0, 0.5], ["S", "6c", 0, 0, 0.2326], ["S", "18h", 0.1664, 0.8336, 0.1007]]}}, "notes_on_the_results": {"notes": ["Through its 6 S, Tl1 shares edges with 6 Tl and 6 Dy, and corners with 6 Y. Through its 6 S, Tl2 shares edges with 6 Tl, 4 Dy and 2 Y, and corners with 6 Dy. Through its 6 S, Dy shares edges with 6 Tl, 4 Dy and 2 Y, and corners with 6 Tl. Through its 6 S, Y shares edges with 6 Tl and 6 Dy, and corners with 6 Tl.", "The formation energy is relative to hcp Tl, hcp Dy (taken without spin, though weak 5d moments would lower that metal by about 20 meV per atom in r²SCAN with 4f frozen), hcp Y (ferromagnetic in r²SCAN+rVV10, unlike the real metal; the moments lower that metal by about 40 meV per Y atom) and orthorhombic S₈.", "No moments survive from a start with parallel spins.", "Whether the band gap is direct is left open, since the calculated cell is nearly 4 copies of a smaller one, whose bands it folds together.", "In VASP's r²SCAN, the gap with spin–orbit coupling is 1.65 eV, against 1.77 eV without it. Its band edges weren't searched for again with spin–orbit coupling, so its gap with that may be too wide."], "on_the_method": {"known_error": "On compounds with a large volume per atom in our tests, it missed measured formation enthalpies by 0.06 eV per atom and volumes by 1.7% on average. Its competing phases and elements may have used any of our builds. Put on one zero, their energies agreed within 0.13 meV per atom in nine of ten, but about one magnetic run in fifty ended in another state."}}, "run_times": {"relaxation_and_ground_state": ["The learned potential PET-OMat, first guess at the structure, which DFT may not use (16 atoms): 14 s on 4 vCPUs (AMD EPYC).", "Our DFT code, r²SCAN+rVV10 single point (16 atoms, 25 k-points, spin-polarised): 24 s on 4 vCPUs (Intel Xeon).", "Our DFT code, r²SCAN+rVV10 relaxation, 2 runs (16 atoms): 8 s (25 k-points, 5 steps) and 14 s (100 k-points, 2 steps) on 16 vCPUs (Intel Xeon).", "Our DFT code, r²SCAN+rVV10 single point with band energies (16 atoms, 25 k-points, bands at 38 k-points): 14 s on 16 vCPUs (Intel Xeon).", "Our DFT code, r²SCAN+rVV10 single point with band energies (16 atoms, 25 k-points, bands at 6 k-points): 15 s on 4 vCPUs (Intel Xeon)."]}}